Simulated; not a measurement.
{"formula": "CsMgPO4", "space_group": "Pnma", "property": "refractive index and optical absorption", "method": {"name": "r²SCAN by independent particles, moved to HSE06's gap, without excitons, local fields, phonons or spin–orbit coupling", "program": "dft", "known_error": "In our tests on 54 crystals with direct gaps over 1.2 eV, it missed the refractive index measured below the gap by 3% on average, while Abbe numbers were about a quarter too high, and absorption near the edge was often only half the measured."}, "notes": ["The onsets share the error of HSE06's gap. In our tests on 19 crystals other than halides to which it gave over 6 eV, HSE06 missed the measured gap, mostly an edge of absorption, by 0.65 eV on average, and was usually too narrow.", "The remaining notes are on the crystal's structure and ground state.", "The gap in r²SCAN is typically 20 to 30% too narrow, by our tests."], "structure": {"cell": {"a": 8.836, "b": 5.553, "c": 9.781}, "sites": [["Cs", "4c", 0.0005, 0.25, 0.2045], ["Mg", "4c", 0.1805, 0.25, 0.5816], ["P", "4c", 0.2923, 0.25, 0.918], ["O", "4c", 0.2366, 0.25, 0.7697], ["O", "4c", 0.4652, 0.25, 0.9213], ["O", "8d", 0.2306, 0.0247, 0.9915]], "relaxed_in": "r²SCAN", "starting_structure": "a measured one from the Crystallography Open Database"}, "values": {"refractive_index_at_long_wavelengths": 1.55, "electronic_permittivity": 2.41, "refractive_index_at_589_nm": 1.56, "refractive_index_at_589_nm_by_polarisation": {"along a": 1.57, "along b": 1.56, "along c": 1.57}, "birefringence_at_long_wavelengths": 0.007, "birefringence_at_589_nm": 0.007, "abbe_number": 72, "onset_of_direct_absorption_at_1_per_μm_eV": 7.79, "onset_above_band_gap_eV": 1.5, "onset_of_direct_absorption_at_10_per_μm_eV": 8.2, "direct_absorption_at_589_nm_per_μm": 0, "efficiency_of_an_ideal_solar_cell_0.5_μm_thick_by_direct_absorption_percent": 0.0}, "ground_state": {"method": "r²SCAN", "program": "dft", "energy_above_hull_meV_per_atom": 0, "magnetic_order": "none"}, "notes_on_the_results": {"notes": ["Every transition is moved up by 1.01 eV, which makes the least direct gap 6.29 eV, as in HSE06. That is also its band gap.", "The transition across r²SCAN's least direct gap, at Γ, is forbidden or nearly so: its Kane energy 2|p|²/m is under 0.01 eV. The first transition at that point whose mean Kane energy is 1 eV or more lies 1.64 eV higher.", "Direct absorption that is under 1 per μm, but can still matter in a thick piece, begins at the least direct gap of 6.29 eV.", "Some polarisation reaches 1 per μm at 7.69 eV, and at 7.95 eV all of them do, a spread of 0.27 eV. By axis, it is first reached at 7.95 eV along a, 7.77 eV along b and 7.69 eV along c.", "Up to 13 eV, the mean ε₂, smoothed by 0.1 eV, has peaks of 2.0 at 9.6 eV and 2.4 at 10.5 eV."]}, "run_times": {"this_property": ["HSE06 single point with band energies (28 atoms, 18 k-points, bands at 6 k-points): 65 s on 16 vCPUs (Intel Xeon).", "r²SCAN single point with independent-particle optics (28 atoms, 54 k-points, 193 bands, k·p interpolation between the k-points): 98 s on 4 vCPUs (AMD EPYC).", "r²SCAN single point with independent-particle optics (28 atoms, 54 k-points, 1 k-point for the optics, 59 empty bands): 41 s on 4 vCPUs (AMD EPYC).", "Together these used 27 vCPU-minutes."]}}